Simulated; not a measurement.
{"formula": "BeZnGe2As4", "space_group": "I-42m", "property": "orbital make-up of the electronic states", "method": {"name": "r²SCAN, with Löwdin's projections of the states", "program": "our DFT code", "known_error": "In our tests on 61 crystals, our DFT code and VASP agreed within 0.05 eV on a centre and 1 point on a share nine times in ten, but another choice of orbitals often changes a share by 10 to 60% of itself, and typically moves a centre by 0.1 eV, or by 0.3 for an early metal's d and 0.7 for a metal's p."}, "notes": ["Our DFT code projects the states on free atoms' orbitals, made orthogonal by Löwdin's method, and our own script averages over energy, so counts and shares are approximate.", "A shell's centre is the mean energy of the middle 80% of its filled states, over all its element's atoms, and its marks are the means around their 10% and 90% points. Its count includes its share of the bonds, so a formally empty shell has one too.", "In our tests against measurement (in arXiv:1505.05245 and arXiv:2007.11150), r²SCAN put the d states of Zn and Cd 1.6 to 3.2 eV too high.", "Energies are from the valence-band top, and states are counted down to −17 eV. A shell may have gaps between its marks, so its centre is a mean and needn't be a level. Weight in a distant band can pull a mark far out, and the centre too.", "The shares of the highest filled and the lowest empty state are means over any states that are degenerate with them. Those within 0.3 eV can differ, since a flatter band nearby can outweigh that state.", "The rest of the states lies in shells that aren't named, such as most elements' outer s, or in no orbital, as between the atoms. Most metals' empty p shells aren't projected on, so their neighbours' counts and shares take in part of that weight."], "caution": "The crystal's structure or ground state is in some doubt; see the notes after the results.", "structure": {"cell": {"a": 5.536, "c": 10.987}, "sites": [["Be", "2a", 0, 0, 0], ["Zn", "2b", 0, 0, 0.5], ["Ge", "4d", 0, 0.5, 0.25], ["As", "8i", 0.2367, 0.2367, 0.1157]], "relaxed_in": "r²SCAN", "starting_structure": "a calculated one from the Alexandria database"}, "values": {"filled_shells": {"Zn 3d": {"electrons_per_atom": 10.0, "centre_eV": -7.04, "lower_mark_eV": -7.4, "upper_mark_eV": -6.7}, "Ge 4s": {"electrons_per_atom": 1.3, "centre_eV": -9.45, "lower_mark_eV": -13.1, "upper_mark_eV": -5.8}, "Ge 4p": {"electrons_per_atom": 2.4, "centre_eV": null, "lower_mark_eV": null, "upper_mark_eV": -2.0}, "As 4s": {"electrons_per_atom": 1.5, "centre_eV": -11.21, "lower_mark_eV": -13.0, "upper_mark_eV": -5.9}, "As 4p": {"electrons_per_atom": 3.7, "centre_eV": -3.2, "lower_mark_eV": -7.0, "upper_mark_eV": -1.0}}, "shares_within_0.3_eV_of_the_valence_band_top_percent": {"As 4p": 82, "Ge 4p": 8, "Zn 3d": 2, "As 4s": 1, "the rest": 7}, "shares_within_0.3_eV_of_the_conduction_band_bottom_percent": {"As 4p": 35, "Ge 4s": 29, "As 4s": 17, "Ge 4p": 8, "the rest": 11}, "shares_of_the_highest_filled_state_percent": {"As 4p": 87, "Ge 4p": 5, "Zn 3d": 2, "the rest": 7}, "shares_of_the_lowest_empty_state_percent": {"Ge 4s": 32, "As 4p": 32, "As 4s": 18, "Ge 4p": 5, "the rest": 12}}, "ground_state": {"method": "r²SCAN", "program": "our DFT code", "energy_above_hull_meV_per_atom": 15, "magnetic_order": "none"}, "notes_on_the_results": {"notes": ["Part of Ge 4p lies far down, among the s bands, which pull its lower mark down to −11.6 eV, and can pull its centre too, which comes out at −4.66 eV, so neither is given as a value.", "The remaining notes are on the crystal's structure and ground state.", "In r²SCAN, a gap as narrow as this crystal's is often half the real one, or less."]}, "run_times": {"this_property": ["Our DFT code, r²SCAN single point with density of states (8 atoms, 7×7×7 k-mesh, 11×11×11 k-mesh for the density of states): 21 s on 16 vCPUs (AMD EPYC)."]}}